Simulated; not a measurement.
{"formula": "CaSn5Se6", "space_group": "C2/m", "property": "Seebeck coefficient against doping and temperature", "of": {"carriers": "electrons"}, "method": {"name": "Boltzmann equation at a constant relaxation time, on r²SCAN's bands with spin–orbit coupling and without rVV10", "program": "The DFT code and BoltzTraP2 26.3.1", "known_error": "In our tests on 18 doped crystals with gaps under 1 eV in r²SCAN, it missed 76 measured coefficients by 24 μV/K in the median, and nine in ten by under 100."}, "notes": ["BoltzTraP2 interpolated the bands from 348 k-points that symmetry leaves distinct, and misses further points near the edges by about 4 meV.", "The undoped values hang on the gap, and the coefficient above all on the assumption that electrons and holes have the same relaxation time. At 300 K they hold only for a perfect crystal, since a real one's defects can outnumber so few carriers.", "Each mass is that of one parabolic band with as many electrons and the same conductivity or Seebeck coefficient. Those are of the electrons alone, and count the undoped crystal's own among them.", "The values without an axis are for grains of all orientations side by side. In so low a symmetry the axes are the conductivity's principal ones, which are found anew at each doping and temperature.", "While one sign of carrier conducts, the coefficient depends on how the relaxation time changes with energy, and not on its length. The second set of values has scattering in proportion to the density of states, which in doped crystals missed measurements by more, nearly always falling short, and sometimes had the wrong sign.", "Doping only moves the Fermi level in the static crystal's bands, which is crude at 10²¹ per cm³. Phonon drag and polarons are left out, and whether the crystal can be so doped or so heated isn't calculated."], "caution": "Some of these results are doubtful; see the notes after them.", "values": {"net_doping_per_cm3": [1e+18, 1e+19, 1e+20, 1e+21], "seebeck_coefficient_microvolt_per_K": {"300 K": [-314, -175, -85, -27], "600 K": [-116, -285, -154, -53], "900 K": [-2, -152, -203, -77]}, "seebeck_coefficient_with_scattering_by_density_of_states_microvolt_per_K": {"300 K": [-190, -51, -29, -2], "600 K": [-47, -134, -54, -5], "900 K": [5, -64, -83, -12]}, "seebeck_coefficient_by_axis_microvolt_per_K": {"best conducting": {"300 K": [-309, -171, -80, -30], "600 K": [-99, -278, -149, -57], "900 K": [28, -132, -199, -81]}, "second": {"300 K": [-314, -177, -89, -32], "600 K": [-87, -290, -161, -60], "900 K": [2, -147, -212, -84]}, "third": {"300 K": [-321, -178, -86, -18], "600 K": [-179, -291, -153, -39], "900 K": [-54, -188, -198, -62]}}, "conductivity_over_relaxation_time_1e18_per_ohm_m_s": {"300 K": [0.16, 1.4, 10, 67], "600 K": [0.33, 1.2, 9.7, 63], "900 K": [1.6, 1.8, 8.8, 59]}, "conductivity_over_relaxation_time_by_axis_1e18_per_ohm_m_s": {"best conducting": {"300 K": [0.2, 1.7, 12, 74], "600 K": [0.4, 1.4, 11, 71], "900 K": [1.9, 2.1, 9.9, 66]}, "second": {"300 K": [0.14, 1.2, 9.9, 72], "600 K": [0.33, 1.1, 9.3, 69], "900 K": [1.6, 1.8, 8.7, 64]}, "third": {"300 K": [0.14, 1.2, 9.3, 54], "600 K": [0.27, 1.0, 8.6, 50], "900 K": [1.2, 1.5, 7.7, 46]}}, "undoped_seebeck_coefficient_microvolt_per_K": {"300 K": 20, "600 K": 24, "900 K": 18}, "undoped_seebeck_coefficient_with_scattering_by_density_of_states_microvolt_per_K": {"300 K": 28, "600 K": 30, "900 K": 14}, "undoped_seebeck_coefficient_by_axis_microvolt_per_K": {"best conducting": {"300 K": 38, "600 K": 50, "900 K": 49}, "second": {"300 K": 84, "600 K": 45, "900 K": 21}, "third": {"300 K": -109, "600 K": -48, "900 K": -35}}, "undoped_conductivity_over_relaxation_time_1e18_per_ohm_m_s": {"300 K": 0.0093, "600 K": 0.32, "900 K": 1.6}, "undoped_conductivity_over_relaxation_time_by_axis_1e18_per_ohm_m_s": {"best conducting": {"300 K": 0.012, "600 K": 0.39, "900 K": 1.9}, "second": {"300 K": 0.0096, "600 K": 0.32, "900 K": 1.6}, "third": {"300 K": 0.0064, "600 K": 0.24, "900 K": 1.2}}, "undoped_carriers_of_each_sign_per_cm3": {"300 K": 2.7e+16, "600 K": 1.3e+18, "900 K": 7.9e+18}, "fermi_level_above_the_conduction_band_bottom_eV": {"300 K": [-0.01, 0.07, 0.19, 0.46], "600 K": [-0.09, 0.0, 0.16, 0.45], "900 K": [-0.1, -0.06, 0.12, 0.43]}, "conductivity_mass_in_electron_masses": {"300 K": [0.18, 0.21, 0.27, 0.42], "600 K": [0.24, 0.25, 0.29, 0.44], "900 K": [0.29, 0.3, 0.33, 0.48]}, "seebeck_mass_in_electron_masses": {"300 K": [0.25, 0.36, 0.64, 0.91], "600 K": [0.48, 0.52, 0.68, 0.9], "900 K": [0.65, 0.66, 0.74, 0.89]}, "highest_power_factor_over_relaxation_time_1e10_W_per_m_K2_s": {"300 K": 7.5, "600 K": 25, "900 K": 45}, "doping_at_that_power_factor_per_cm3": {"300 K": 4e+20, "600 K": 3e+20, "900 K": 4e+20}, "seebeck_coefficient_at_that_power_factor_microvolt_per_K": {"300 K": -45, "600 K": -100, "900 K": -130}, "with_a_coefficient_of_at_least_100_microvolt_per_K": {"highest_power_factor_over_relaxation_time_1e10_W_per_m_K2_s": {"300 K": 7.3}, "doping_at_that_power_factor_per_cm3": {"300 K": 7e+19}, "seebeck_coefficient_at_that_power_factor_microvolt_per_K": {"300 K": -101}}, "gap_of_these_bands_eV": 0.22}, "structure": {"cell": {"a": 7.338, "b": 12.709, "c": 7.345, "beta": 109.46}, "sites": [["Ca", "2a", 0, 0, 0], ["Sn", "2d", 0, 0.5, 0.5], ["Sn", "4g", 0, 0.3305, 0], ["Sn", "4h", 0, 0.1631, 0.5], ["Se", "4i", 0.2458, 0, 0.7501], ["Se", "8j", 0.2461, 0.1648, 0.2457]], "relaxed_in": "r²SCAN+rVV10", "starting_structure": "a calculated one from the Alexandria database"}, "ground_state": {"method": "r²SCAN+rVV10", "program": "dft", "energy_above_hull_meV_per_atom": 54, "magnetic_order": "none"}, "notes_on_the_results": {"notes": ["The undoped crystal's own electrons and holes change the coefficient by 10 μV/K or more up to 10¹⁹ per cm³ at 600 K and up to 10¹⁹ at 900 K, and the second set's often at heavier doping and lower temperature too. Those values hang on the gap, and on giving electrons and holes the same relaxation time. r²SCAN usually makes a gap too narrow. HSE06 gives these bands a gap of 0.35 eV.", "The bands have a gap of 0.22 eV, against a gap of 0.27 eV without spin–orbit coupling.", "Within 0.3 eV of their bottom, the conduction bands have minima at the zone-boundary point k = (0, 1, 0) (one valley), at Γ (one valley, 0.06 eV higher) and at the zone-boundary point k = (0.5, 0.5, −0.5) (2 valleys, 0.12 eV higher). Here k is in the reciprocal axes of the conventional cell. Valleys with a barrier of under 15 meV between them count as one.", "The highest power factor is sought among the dopings of 10¹⁷ to 10²¹ per cm³ that give the coefficient the carriers' own sign, and leave the Fermi level within 0.5 eV of the gap. At 300 K its coefficient is under 100 μV/K in size, so the carriers' own conduction of heat would leave a poor thermoelectric.", "The remaining notes are on the crystal's structure and ground state.", "In r²SCAN+rVV10, a gap as narrow as this crystal's is often half the real one, or less."]}, "run_times": {"this_property": ["r²SCAN single point, 2 runs (12 atoms): 6 s (3×3×3 k-mesh) and 14 s (5×5×5 k-mesh) on 4 vCPUs (AMD EPYC).", "r²SCAN single point with band energies (12 atoms, 84 k-points, bands at 130 k-points): 18 s on 16 vCPUs (AMD EPYC).", "r²SCAN single point with band energies (12 atoms, 84 k-points, bands at 25 k-points): 16 s on 4 vCPUs (AMD EPYC).", "r²SCAN+SOC single point with band energies, 4 runs (12 atoms, 63 k-points): from 25 s (bands at 39 k-points) to 54 s (bands at 177 k-points) on 16 vCPUs, summing to 2.5 min.", "BoltzTraP2, band interpolation and Boltzmann transport (12 atoms, 9 bands, 348 irreducible k-points): 16 s on 4 vCPUs (AMD EPYC).", "BoltzTraP2, band interpolation and search for valleys (12 atoms, 9 bands, 348 irreducible k-points): 11 s on 4 vCPUs (AMD EPYC).", "Together these used 50 vCPU-minutes."]}}